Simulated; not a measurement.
{"formula": "CaNi5In7", "space_group": "Imm2", "property": "orbital make-up of the electronic states", "method": {"name": "r²SCAN, with Löwdin's projections of the states", "program": "our DFT code", "known_error": "In our tests on 61 crystals, our DFT code and VASP agreed within 0.05 eV on a centre and 1 point on a share nine times in ten, but another choice of orbitals often changes a share by 10 to 60% of itself, and typically moves a centre by 0.1 eV, or by 0.3 for an early metal's d and 0.7 for a metal's p."}, "notes": ["Our DFT code projects the states on free atoms' orbitals, made orthogonal by Löwdin's method, and our own script averages over energy, so counts and shares are approximate.", "A shell's centre is the mean energy of the middle 80% of its filled states, over all its element's atoms, and its marks are the means around their 10% and 90% points. Its count includes its share of the bonds, so a formally empty shell has one too.", "Energies are from the Fermi level, and states are counted down to −12 eV, or −17 for In 5s and In 5p. A shell may have gaps between its marks, so its centre is a mean and needn't be a level. Weight in a distant band can pull a mark far out, and the centre too.", "Densities of states are of both spins, and are converged to about 5%, except beside narrow peaks and in dips. Those at the Fermi level are averaged over about 0.1 eV, so beside a steep edge they take in its tail.", "The rest of the states lies in shells that aren't named, such as most elements' outer s, or in no orbital, as between the atoms. Most metals' empty p shells aren't projected on, so their neighbours' counts and shares take in part of that weight.", "The empty d shell of Ca is projected on for the shares, and not for the counts.", "The d shell of Ca is wide enough to take in part of the neighbours' states, so its weight at the Fermi level can be too high.", "These states are calculated without spin–orbit coupling, which would split In 5p."], "values": {"filled_shells": {"Ni 3d": {"electrons_per_atom": 8.9, "centre_eV": -1.62, "lower_mark_eV": -2.8, "upper_mark_eV": -0.7}, "In 5s": {"electrons_per_atom": 1.1, "centre_eV": -5.94, "lower_mark_eV": -9.3, "upper_mark_eV": -2.2}, "In 5p": {"electrons_per_atom": 2.3, "centre_eV": -3.55, "lower_mark_eV": -7.9, "upper_mark_eV": -0.7}}, "states_at_the_fermi_level_per_eV_per_atom": 0.59, "mean_states_per_eV_per_atom_in_ranges_from_the_fermi_level": {"−1.5 to 0 eV": 1.19, "−0.3 to 0 eV": 0.65, "0 to 0.3 eV": 0.44, "0 to 1.5 eV": 0.34}, "shares_at_the_fermi_level_percent": {"Ni 3d": 54, "In 5p": 31, "Ca 3d": 6, "In 5s": 5, "the rest": 4}, "states_at_the_fermi_level_per_eV_per_atom_of_its_element": {"Ca 3d": 0.43, "Ni 3d": 0.82, "In 5s": 0.058, "In 5p": 0.34}}, "structure": {"cell": {"a": 5.411, "b": 9.236, "c": 9.162}, "sites": [["Ca", "2a", 0, 0, 0], ["Ni", "2b", 0, 0.5, 0.2645], ["Ni", "8e", 0.2413, 0.2532, 0.751], ["In", "2a", 0, 0, 0.3446], ["In", "2a", 0, 0, 0.6744], ["In", "2b", 0, 0.5, 0.7324], ["In", "4d", 0, 0.3048, 0.4831], ["In", "4d", 0, 0.3367, 0.0223]], "relaxed_in": "r²SCAN", "starting_structure": "a calculated one from the Alexandria database"}, "ground_state": {"method": "r²SCAN", "program": "our DFT code", "energy_above_hull_meV_per_atom": 109, "magnetic_order": "none"}, "notes_on_the_results": {"notes": ["Within 1.5 eV of the Fermi level the density of states, per eV and atom and averaged over about 0.1 eV, is highest (2.67) at −1.05 eV. It stays above half of that from −1.28 to −0.88 eV. Within 1.5 eV of the Fermi level it is lowest (0.25) at +1.30 eV."]}, "run_times": {"this_property": ["Our DFT code, r²SCAN single point with density of states, 2 runs (13 atoms, 8×8×8 k-mesh, 14×14×14 k-mesh for the density of states): 77 to 80 s each on 16 vCPUs (AMD EPYC).", "Of these, the runs added for the analysis of the shells (methods run: r²SCAN) used 21 vCPU-minutes.", "Of these, the runs added for the analysis of the Fermi level (methods run: r²SCAN) used 21 vCPU-minutes.", "A calculation may also rest on runs that weren't added for it."]}}